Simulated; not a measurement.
{"formula": "TiHTeI", "space_group": "R3m", "property": "spin–orbit splittings at the band edges", "method": {"name": "r²SCAN with spin–orbit coupling", "program": "dft", "known_error": "In our tests on 11 semiconductors with no atom heavier than tellurium, r²SCAN's split-off energies were typically 5% under the measured ones (in Carrier and Wei, arXiv:cond-mat/0403409), while its gaps are usually too narrow, and its spin splittings have had only one test against measurement (Sakano et al., arXiv:1205.3005)."}, "notes": ["The bands, and so the gap, were made self-consistent with spin–orbit coupling, with no atom moved.", "Coordinates of k are in the reciprocal axes of the conventional cell.", "The remaining notes are on the crystal's structure and ground state.", "Without spin–orbit coupling, a narrow gap in r²SCAN+rVV10 of a compound of Sb, Te, Hg or Tl can be too wide as well as too narrow.", "With spin–orbit coupling a gap in r²SCAN+rVV10 is usually too narrow, so it needn't be nearer the real one than the gap without."], "structure": {"cell": {"a": 3.607, "c": 22.152}, "sites": [["Ti", "3a", 0, 0, 0], ["H", "3a", 0, 0, 0.3336], ["Te", "3a", 0, 0, 0.5829], ["I", "3a", 0, 0, 0.7557]], "relaxed_in": "r²SCAN+rVV10", "starting_structure": "a calculated one from the Alexandria database"}, "values": {"r²SCAN_gap_without_the_coupling_eV": 1.04, "r²SCAN_gap_with_the_coupling_eV": 0.9, "valence_top_at": "near k = (0.08, 0, 1.42)", "conduction_bottom_at": "near k = (0.17, 0.17, 0)", "valence_spin_splitting_meV": 180, "conduction_spin_splitting_meV": 40}, "ground_state": {"method": "r²SCAN+rVV10", "program": "dft", "energy_above_hull_meV_per_atom": 34, "magnetic_order": "none"}, "notes_on_the_results": {"notes": ["Without the coupling, neither edge is a threefold level that lies clear of the other bands, so no split-off energy is given.", "Spins at the valence edge: the band's two branches lie 177 meV apart. The edge lies 0.169 Å⁻¹ from the zone-boundary point k = (0, 0, 1.5), where time reversal makes them meet, and 180 meV higher than the band there. That is more than the splitting, so the edge has been moved by something else, and no linear coefficient describes it. Close to that point the band's branches part by 2αk, with α of 1.35 eV Å across [0 0 1] and next to nothing along it, which doesn't count as the edge's.", "Spins at the conduction edge: the band's two branches lie 40 meV apart. The edge is a valley away from the k-points at which time reversal makes them meet, so it has no linear coefficient."]}, "run_times": {"this_property": ["r²SCAN single point, 2 runs (4 atoms): 4 s (100 k-points) and 7 s (400 k-points) on 4 vCPUs (Intel Xeon).", "r²SCAN single point with band energies, 3 runs (4 atoms, 100 k-points): from 7 s (bands at 23 k-points) to 10 s (bands at 96 k-points) on 4 vCPUs (Intel Xeon), summing to 24 s.", "r²SCAN+SOC single point with band energies (4 atoms, 100 k-points, with a search for the band edges over many further k-points): 20 s on 4 vCPUs (Intel Xeon).", "Together these used 3.7 vCPU-minutes."]}}